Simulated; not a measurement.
{"material": "amorphous Si₅₇Al₂₃B₁₂Ba₈ oxynitride with 48% N", "family": "silicate glasses and oxynitrides", "design": {"base": "Si", "second": "Al", "second_percent": 23, "third": "B", "third_percent": 12, "fourth": "Ba", "fourth_percent": 8, "nitrogen": 48}, "nominal_atomic_percent": {"Al": 9.55, "B": 4.98, "Ba": 3.32, "N": 28.06, "O": 30.4, "Si": 23.68}, "method": "One cell of this glass, which learned potentials quenched from the melt and DFT then relaxed. One cell's values scatter about the glass's. Springs kept the hot anions from pairing. So fast a quench leaves more disorder than a real glass has, and the composition may really crystallise or unmix. VASP then calculated the cells in r²SCAN+rVV10 at one k-point, without spin. A learned potential proposes how the ions follow a strain or a field, and directions in which it slides are pinned. That can leave one cell's modulus a fifth too high. The moduli are Voigt's averages, an upper bound. Neighbours are counted within 1.32 times the cation's usual distance to its three nearest anions, and their means are over the cations. The mean bond length averages each kind of bond's median. The formation energy is from the elements' crystals and molecules, with no correction. The electrons' responses are plain r²SCAN's. The spectrum is of independent electrons on a finer mesh, with the empty bands raised by HSE06's shift. Tauc's line is fitted where α is 30,000 to 200,000 per cm, and no gap is given where it ends well below the cells' lowest transitions. The index is at 633 nm, from ε∞ in a finite field, with that spectrum's dispersion.", "check_against_measurements": {"summary": "Against measurements on dense films and bulk glasses of oxides and oxynitrides, this method's mean error, and its root-mean-square error in a change, were: density 1% low and 5% (45 cases); Young's modulus 18% low and 21% (29 cases); index 1% high and 3% (34 cases); dielectric constant κ 3% low and 37% (76 cases); Tauc gap 13% low and 23% (31 cases, and 1 with no value). Over amorphous materials of all sorts, they were 1% high and 2% for 50 bond lengths, and 1% high and 13% for 53 coordination numbers. No formation energy or thermal conductivity was compared.", "properties": {"density": {"bar": "met", "least_change_taken_as_resolved": "12%"}, "Young's modulus": {"bar": "missed, with an error in a change of 21% (23% among films), against a bar of 11% and 64% for predicting no change", "least_change_taken_as_resolved": "26%"}, "refractive index": {"bar": "missed, with an error in a change of 4.1% among films, against a bar of 3.5% and 19% for predicting no change", "least_change_taken_as_resolved": "7%"}, "dielectric constant κ": {"bar": "missed, with an error in a change of 37% (45% among films), against a bar of 15% and 90% for predicting no change", "least_change_taken_as_resolved": "45%"}, "Tauc gap": {"bar": "missed, with an error in a change of 23%, against a bar of 9% and 39% for predicting no change", "least_change_taken_as_resolved": "26%"}, "mean bond length": {"bar": "missed, with an error in a change of 2.7% among films, against a bar of 2% and 22% for predicting no change", "least_change_taken_as_resolved": "4%"}, "mean coordination number": {"bar": "missed, with an error in a change of 13% (15% among films), against a bar of 10% and 69% for predicting no change", "least_change_taken_as_resolved": "17%"}}}, "caution": "Some of these results are doubtful; see the notes after them.", "atoms_in_the_cell": {"Al": 10, "B": 5, "Ba": 4, "N": 29, "O": 31, "Si": 24}, "density_g_per_cm3": 2.912, "youngs_modulus_gpa": 100.533, "mean_coordination": 4.163, "mean_bond_length_angstrom": 1.89, "formation_energy_ev_per_atom": -2.006, "bulk_modulus_gpa": 77.169, "shear_modulus_gpa": 39.183, "failures": [], "structure_from_the_learned_potential": {"cubic_cell_side_angstrom": 11.202, "positions_angstrom": {"Al": [[5.585, 8.995, 0.274], [9.956, 8.783, 8.522], [3.614, 8.958, 8.481], [2.504, 2.178, 6.707], [3.142, 3.943, 3.962], [3.714, 7.016, 10.413], [5.189, 1.495, 5.297], [1.586, 7.471, 1.268], [6.855, 6.956, 10.531], [0.406, 4.323, 8.03]], "B": [[9.197, 0.453, 2.293], [1.932, 10.883, 5.585], [8.981, 3.843, 7.926], [8.11, 1.837, 6.419], [1.371, 6.515, 3.83]], "Ba": [[10.962, 0.65, 10.794], [10.85, 1.822, 4.23], [4.325, 4.016, 0.016], [6.821, 7.24, 6.114]], "N": [[7.153, 3.338, 3.105], [5.012, 10.643, 1.328], [1.566, 0.879, 5.884], [2.133, 5.467, 4.53], [3.924, 2.894, 5.669], [4.576, 9.331, 3.945], [4.713, 3.878, 2.975], [7.402, 10.306, 7.832], [9.607, 10.655, 3.039], [2.013, 7.658, 3.135], [8.868, 5.9, 1.857], [8.235, 2.782, 7.634], [5.095, 11.049, 6.085], [6.65, 7.698, 1.029], [8.988, 1.58, 1.639], [5.844, 1.392, 8.261], [10.931, 7.363, 9.192], [8.261, 9.36, 5.307], [4.016, 8.827, 10.47], [6.633, 6.286, 3.504], [1.775, 3.308, 0.388], [0.934, 6.043, 7.154], [6.247, 2.037, 1.142], [5.386, 0.976, 3.578], [5.594, 4.138, 7.9], [8.902, 0.848, 6.008], [9.772, 4.874, 8.124], [2.489, 9.687, 5.232], [8.449, 6.083, 10.259]], "O": [[8.071, 3.819, 0.414], [1.836, 3.086, 3.216], [5.806, 4.751, 5.307], [2.714, 7.267, 8.893], [4.621, 10.598, 8.606], [9.175, 9.774, 9.83], [1.28, 5.177, 9.528], [6.921, 11.037, 10.623], [3.305, 1.571, 1.768], [1.397, 8.849, 0.21], [0.666, 1.239, 1.846], [10.552, 4.6, 0.082], [2.541, 11.093, 11.19], [2.116, 9.815, 8.953], [4.6, 1.253, 10.538], [2.562, 10.225, 2.481], [6.74, 2.194, 6.029], [11.147, 6.385, 3.738], [3.062, 1.738, 8.337], [6.656, 8.674, 9.881], [11.08, 7.193, 1.31], [1.462, 3.653, 6.71], [0.231, 3.018, 9.301], [4.372, 8.621, 6.878], [10.096, 9.959, 7.29], [2.767, 6.401, 0.505], [8.846, 7.997, 2.994], [8.693, 7.53, 8.033], [7.046, 9.944, 2.93], [5.268, 6.26, 10.188], [3.571, 5.362, 6.738]], "Si": [[1.184, 6.677, 8.678], [9.47, 6.408, 8.939], [5.659, 2.43, 2.732], [9.045, 5.135, 0.344], [0.681, 3.979, 10.583], [6.494, 2.816, 7.677], [7.611, 9.955, 9.515], [3.275, 0.001, 1.428], [4.225, 9.673, 5.619], [4.743, 4.271, 6.472], [5.555, 10.523, 3.087], [8.749, 10.427, 6.503], [8.488, 9.574, 3.689], [2.033, 5.285, 6.195], [7.499, 6.94, 2.268], [4.333, 1.039, 8.956], [2.825, 9.061, 3.598], [1.792, 2.364, 1.756], [7.795, 2.745, 1.598], [5.82, 0.678, 0.279], [2.455, 9.598, 10.524], [6.16, 4.715, 3.667], [10.132, 6.853, 2.513], [5.91, 11.029, 7.557]]}}, "structure_relaxed_by_dft": {"cubic_cell_side_angstrom": 11.178, "positions_angstrom": {"Al": [[5.544, 8.949, 0.303], [9.949, 8.785, 8.503], [3.596, 8.928, 8.437], [2.463, 2.16, 6.709], [3.131, 3.926, 3.968], [3.698, 6.991, 10.363], [5.15, 1.486, 5.297], [1.556, 7.466, 1.233], [6.847, 6.95, 10.515], [0.381, 4.314, 8.007]], "B": [[9.212, 0.433, 2.284], [1.916, 10.809, 5.587], [8.939, 3.843, 7.934], [8.084, 1.838, 6.395], [1.38, 6.516, 3.805]], "Ba": [[10.968, 0.633, 10.717], [10.846, 1.77, 4.223], [4.354, 4.006, 0.011], [6.822, 7.221, 6.122]], "N": [[7.154, 3.327, 3.126], [5.025, 10.618, 1.303], [1.56, 0.827, 5.91], [2.125, 5.461, 4.507], [3.889, 2.885, 5.668], [4.593, 9.293, 3.912], [4.71, 3.871, 2.995], [7.391, 10.291, 7.817], [9.637, 10.618, 3.044], [2.027, 7.64, 3.088], [8.85, 5.879, 1.879], [8.211, 2.766, 7.642], [5.077, 11.007, 6.061], [6.599, 7.639, 1.051], [9.008, 1.561, 1.618], [5.799, 1.38, 8.227], [10.902, 7.356, 9.173], [8.236, 9.33, 5.295], [3.991, 8.803, 10.453], [6.64, 6.265, 3.55], [1.808, 3.307, 0.366], [0.896, 6.027, 7.134], [6.262, 2.025, 1.161], [5.359, 0.972, 3.576], [5.559, 4.12, 7.913], [8.882, 0.851, 5.984], [9.721, 4.886, 8.101], [2.492, 9.628, 5.202], [8.437, 6.075, 10.263]], "O": [[8.059, 3.806, 0.435], [1.829, 3.075, 3.2], [5.775, 4.741, 5.33], [2.709, 7.25, 8.843], [4.59, 10.565, 8.587], [9.18, 9.78, 9.807], [1.268, 5.159, 9.489], [6.973, 11.111, 10.57], [3.325, 1.585, 1.749], [1.368, 8.868, 0.207], [0.7, 1.208, 1.81], [10.544, 4.59, 0.105], [2.56, 11.085, 11.133], [2.094, 9.786, 8.912], [4.611, 1.268, 10.519], [2.586, 10.208, 2.455], [6.711, 2.18, 6.017], [11.121, 6.43, 3.742], [3.021, 1.737, 8.346], [6.655, 8.706, 9.93], [11.03, 7.202, 1.298], [1.41, 3.629, 6.676], [0.197, 3.009, 9.281], [4.385, 8.582, 6.856], [10.092, 9.939, 7.249], [2.723, 6.386, 0.463], [8.814, 7.993, 2.979], [8.65, 7.548, 8.051], [7.062, 9.96, 2.91], [5.263, 6.263, 10.13], [3.52, 5.336, 6.742]], "Si": [[1.169, 6.666, 8.652], [9.44, 6.414, 8.936], [5.652, 2.427, 2.738], [9.033, 5.123, 0.364], [0.684, 3.97, 10.557], [6.466, 2.801, 7.666], [7.612, 9.972, 9.507], [3.289, 0.015, 1.402], [4.23, 9.626, 5.585], [4.704, 4.257, 6.487], [5.561, 10.51, 3.078], [8.733, 10.411, 6.477], [8.487, 9.563, 3.683], [1.988, 5.27, 6.171], [7.472, 6.914, 2.287], [4.304, 1.034, 8.947], [2.84, 9.031, 3.564], [1.802, 2.359, 1.734], [7.809, 2.725, 1.625], [5.837, 0.685, 0.275], [2.441, 9.584, 10.487], [6.154, 4.694, 3.694], [10.096, 6.864, 2.515], [5.887, 10.99, 7.534]]}}, "notes_on_the_results": {"known_limit": "Over the 6 cells of amorphous Si₅₇Al₂₃B₁₂Ba₈ oxynitride with 48% N, 6 of the 30 B atoms have only two neighbours. The learned potential's fast quench often leaves such atoms, so boron's coordination here, and the properties that depend on it, needn't be a real glass's."}, "run_times": ["melt and quench on the learned potential PET-MAD-S 1.6, 6 runs (99 to 104 atoms): 3,962 to 8,612 s each on 4 vCPUs (AMD EPYC, Intel Xeon).", "r²SCAN+rVV10 relaxation in VASP, 6 runs (99 to 104 atoms): 220 to 1,018 s each on 16 vCPUs (AMD EPYC, Intel Xeon).", "r²SCAN response to a field in VASP, 4 runs (99 to 104 atoms): 617 to 1,167 s each on 16 vCPUs (AMD EPYC, Intel Xeon).", "r²SCAN+rVV10 force constants in VASP, 4 runs (99 to 104 atoms): 449 to 673 s each on 16 vCPUs (AMD EPYC, Intel Xeon).", "r²SCAN+rVV10 elastic constants in VASP, 6 runs (99 to 104 atoms): 813 to 1,062 s each on 16 vCPUs (AMD EPYC).", "HSE06 levels in VASP, 4 runs (99 to 104 atoms): 146 to 192 s each on 16 vCPUs (AMD EPYC, Intel Xeon).", "r²SCAN optical spectrum in VASP, 4 runs (99 to 104 atoms): 390 to 629 s each on 16 vCPUs (AMD EPYC, Intel Xeon)."]}